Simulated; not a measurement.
{"formula": "Tl5GaF8", "space_group": "F-43m", "property": "relaxed structure and formation energy", "method": {"name": "r²SCAN", "program": "our DFT code", "known_error": "On oxides and halides in our tests, it missed measured formation enthalpies by 0.07 eV per atom and volumes by 1% on average. Its competing phases and elements may have used any of our builds. Put on one zero, their energies agreed within 0.13 meV per atom in nine of ten, but about one magnetic run in fifty ended in another state."}, "notes": ["A learned potential took the relaxation's first steps, and DFT finished it. No distortion of lower symmetry was looked for, except any that an order of spins or orbitals brings, so the crystal may be unstable against one.", "The values with spin–orbit coupling rest on a further run, with no atom moved. All the others leave it out. In our tests on six compounds, our DFT code and VASP differed by 0.01 eV per atom on average in the coupling's effect on the formation energy.", "The hull is built from a list of measured and predicted phases of these elements, in the same method. Most of those were relaxed by a learned potential and then loosely by DFT, which in a few left the potential's cell as it was.", "Without spin–orbit coupling, which lowers free atoms of Tl, Pb, Bi and Po, the cohesive energy is too high.", "A label such as Tl1 counts that element's sites, in the structure's order.", "The formation energy is relative to hcp Tl, α-Ga and F₂ molecules.", "Our list of phases has no other structure of this formula, so none was compared.", "Without spin–orbit coupling, the gap in r²SCAN of a halide of Tl or Pb is typically about 10% too narrow.", "With spin–orbit coupling a gap in r²SCAN is usually too narrow, so it needn't be nearer the real one than the gap without."], "values": {"formation_energy_eV_per_atom": -2.134, "energy_above_hull_meV_per_atom": 94, "cohesive_energy_eV_per_atom": 3.58, "band_gap_eV": 3.99, "gap_is_direct": false, "least_direct_gap_eV": 4.09, "density_g_per_cm3": 6.49, "volume_Å3_per_atom": 22.73, "magnetic_order": "none", "formation_energy_with_spin_orbit_eV_per_atom": -2.07, "band_gap_with_spin_orbit_eV": 3.85, "least_direct_gap_with_spin_orbit_eV": 3.95, "dimensions_of_bonding": 3, "is_polar": false, "nearest_neighbours_Å": {"Ga–F": 1.77, "Tl–F": 2.55}, "neighbours": {"Tl1": "4 F at 2.69 Å [TlF₄ tetrahedron]", "Tl2": "3 F at 2.55 Å [TlF₃ trigonal pyramid]", "Ga": "4 F at 1.77 Å [GaF₄ tetrahedron]", "F1": "1 Ga at 1.77 Å", "F2": "4 Tl (3 at 2.55 and 1 at 2.69 Å)"}, "shortest_distances_of_other_pairs_Å": {"Tl–Tl": 3.79}, "lowest_mixture_of_other_formulas": [{"formula": "Tl3GaF6", "space_group": "C2/c", "share_of_atoms": 0.714, "formation_energy_eV_per_atom": -2.367, "structure_is_from": "our own calculations"}, {"formula": "TlF", "space_group": "Pbcm", "share_of_atoms": 0.286, "formation_energy_eV_per_atom": -1.882, "structure_is_from": "the Materials Project"}], "energy_above_that_mixture_meV_per_atom": 94}, "structure": {"cell": {"a": 10.837}, "sites": [["Tl", "4a", 0, 0, 0], ["Tl", "16e", 0.6236, 0.6236, 0.6236], ["Ga", "4c", 0.25, 0.25, 0.25], ["F", "16e", 0.3446, 0.3446, 0.3446], ["F", "16e", 0.8568, 0.8568, 0.8568]], "relaxed_in": "r²SCAN", "before_relaxation": {"source": "a calculated one from the Alexandria database", "space_group": "F-43m", "cell": {"a": 11.065}, "sites": [["Tl", "4a", 0, 0, 0], ["Tl", "16e", 0.6249, 0.6249, 0.6249], ["Ga", "4c", 0.25, 0.25, 0.25], ["F", "16e", 0.344, 0.344, 0.344], ["F", "16e", 0.8577, 0.8577, 0.8577]]}}, "notes_on_the_results": {"notes": ["Through its 4 F, Tl1 shares corners with 12 Tl (Tl–F–Tl 118°). Through its 3 F, Tl2 shares edges with 3 Tl, and corners with 3 Tl (Tl–F–Tl 118°). Through its 4 F, Ga shares no corner.", "No moments survive from a start with parallel spins.", "The band gap is indirect, from W to L. The least direct gap lies at a point near k = (0.63, 0.49, 0.37). Here k is in the reciprocal axes of the conventional cell."]}, "run_times": {"relaxation_and_ground_state": ["The learned potential PET-MAD, first guess at the structure, which DFT may not use (14 atoms): 10 s on 4 vCPUs (AMD EPYC).", "Our DFT code, r²SCAN single point, 2 runs (14 atoms, 3×3×3 k-mesh): 9 s and 16 s (spin-polarised) on 4 vCPUs (Intel Xeon).", "Our DFT code, r²SCAN relaxation (14 atoms, 3×3×3 k-mesh, 5 steps): 19 s on 4 vCPUs (Intel Xeon).", "Our DFT code, r²SCAN relaxation (14 atoms, 5×5×5 k-mesh, 2 steps): 3 s on 16 vCPUs (AMD EPYC).", "Our DFT code, r²SCAN single point with band energies, 4 runs (14 atoms, 3×3×3 k-mesh): from 15 s (bands at 15 k-points) to 29 s (bands at 30 k-points) on 4 vCPUs (Intel Xeon), summing to 80 s.", "Our DFT code, r²SCAN+SOC single point with band energies, 2 runs (14 atoms, 3×3×3 k-mesh): 5 s (bands at 10 k-points) and 8 s (with a search for the band edges over many further k-points) on 16 vCPUs.", "Together these used 13 vCPU-minutes."]}}